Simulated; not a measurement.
{"formula": "Tm", "space_group": "P6_3/mmc", "property": "relaxed structure and ground state", "method": {"name": "r²SCAN", "program": "our DFT code", "in_general": "The crystal is relaxed with density functional theory in our DFT code, a plane-wave PAW code, using r²SCAN, a meta-GGA functional, with spin. DFT starts from a learned potential's guess (PET-MAD or PET-OMat) where that lies near the starting structure, and from the starting structure too where the guess goes far. A few collinear magnetic orders are tried wherever a moment survives, and the relaxation keeps the starting symmetry unless such an order lowers it. All this is at 0 K, for perfectly ordered crystals, without zero-point energy, spin–orbit coupling, a Hubbard U or long-range dispersion forces.", "caveats": ["The steps are smaller in alloys. The energy above competing phases mostly cancels these steps. A frozen 4f shell overstates the lanthanides' contraction. In our r²SCAN tests against measured cells, insulators' volumes were typically 2% too large with Pr or Nd and 1 to 2% too small with Dy to Tm, against 0.5% too large with Y, La or Lu.", "Our PAW files hold the 4f electrons of Tm in the core, as those of a trivalent ion, so its 4f moments and levels are left out unless a method treats that shell by name."]}, "notes": ["Tm is calculated as trivalent, with its 4f electrons held in the core, so their moment and levels are left out. Its PAW file is pslibrary's, regenerated by Quantum ESPRESSO 7.5's atomic code with an added f projector that was set by agreement with VASP."], "caution": "Some of these results are doubtful; see the notes after them.", "values": {"volume_Å3_per_atom": 30.49, "density_g_per_cm3": 9.2, "formation_energy_eV_per_atom": 0.0, "band_gap_eV": 0.0, "magnetic_order_without_4f_moments": "ferromagnetic", "net_spin_moment_without_4f_moments_μB_per_formula_unit": 0.59, "largest_atomic_spin_moment_without_4f_moments_μB": 0.34}, "structure": {"cell": {"a": 3.526, "c": 5.663}, "sites": [["Tm", "2c", "1/3", "2/3", 0.25]], "relaxed_in": "r²SCAN", "starting_structure": "a measured one from the Crystallography Open Database", "before_relaxation": {"space_group": "P6_3/mmc", "cell": {"a": 3.543, "c": 5.571}, "sites": [["Tm", "2c", "1/3", "2/3", 0.25]]}}, "measured": ["Measured at an unlisted temperature: a = 3.543 Å and c = 5.571 Å (Harris and Raynor, Journal of the Less-Common Metals 17, 336, 1969; COD 1540058). The relaxed volume is 0.7% larger."], "notes_on_the_results": {"notes": ["Relaxed Tm: space group P6_3/mmc, 2 atoms in the primitive cell, 30.49 Å³ per atom, 9.20 g/cm³", "Neighbours: Tm has 12 Tm (6 at 3.49 and 6 at 3.53 Å) [anticuboctahedron].", "Formation energy: 0.000 eV per atom, from hcp Tm (space group P6_3/mmc, with weak ferromagnetic 5d moments in r²SCAN; another order or stacking of that metal may lie slightly lower).", "Holding 4f in the core leaves false steps in formation energy. Beyond La's own error against measurement, our sesquioxides in plain r²SCAN are bound too weakly by 0.4 eV for each Pr, 0.25 for Nd and 0.1 for Sm, and too strongly for Dy, Ho and Tm. The steps are smaller in alloys. The energy above competing phases mostly cancels these steps. A frozen 4f shell overstates the lanthanides' contraction. In our r²SCAN tests against measured cells, insulators' volumes were typically 2% too large with Pr or Nd and 1 to 2% too small with Dy to Tm, against 0.5% too large with Y, La or Lu.", "Magnetism: ferromagnetic, with a net moment of 0.59 μB per formula unit (μ₀M = 0.227 T). The moments within atomic spheres, whose radii are about 0.4 of each atom's shortest bond and so grow with it, are Tm 0.34 μB. Tm's 4f moment is left out, since its 4f electrons are held in the core.", "This is the lowest state found from seven collinear starts. On the structure relaxed from parallel spins, rougher runs with fewer k-points give the states these energies in meV per Tm, by the share of Tm–Tm pairs that are opposed: parallel, 0; half at 3.49 Å (0.2 μB on Tm), +10.5; no moments, +31. With each relaxed and with the full k-points, the best other state lies 8.6 meV per Tm higher.", "Band gap (r²SCAN): none, so it is a metal. The density of states at the Fermi level, averaged over about 0.1 eV, is 0.85 per eV per atom. Its spin polarisation is 4%, in favour of the minority spin."], "on_the_method": {"caveats": ["Holding 4f in the core leaves false steps in formation energy. Beyond La's own error against measurement, our sesquioxides in plain r²SCAN are bound too weakly by 0.4 eV for each Pr, 0.25 for Nd and 0.1 for Sm, and too strongly for Dy, Ho and Tm."]}}, "run_times": {"this_calculation": ["Our DFT code, r²SCAN single point, 13 runs: from 2 s (2 atoms, 1,152 k-points, light settings) to 2.2 min (4 atoms, 576 k-points, spin-polarised, light settings) on 4 vCPUs, summing to 9.6 min.", "Our DFT code, r²SCAN relaxation, 4 runs (2 atoms): from 13 s (4,332 k-points, 3 steps) to 34 s (1,764 k-points, 6 steps) on 4 vCPUs, summing to 92 s.", "Our DFT code, r²SCAN relaxation, 5 runs (spin-polarised): from 9 s (2 atoms, 4,332 k-points, 2 steps) to 40 s (4 atoms, 2,166 k-points, 6 steps) on 16 vCPUs (AMD EPYC), summing to 95 s.", "Our DFT code, r²SCAN single point with band energies (2 atoms, 4,332 k-points, bands at 300 k-points, spin-polarised): 25 s on 4 vCPUs (AMD EPYC).", "Together these used 72 vCPU-minutes."]}}